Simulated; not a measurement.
{"formula": "Fr2NbBr4Cl2", "space_group": "I4/mmm", "property": "band gap", "method": {"name": "HSE06, without phonons or spin–orbit coupling", "program": "dft", "known_error": "In our one test on a magnet of a 4d or 5d metal HSE06's gap was about 2 eV wider than the measured one, and in 44 magnetic insulators of 3d metals it missed by 0.7 eV on average."}, "notes": ["Whether the gap is direct is judged in the zone of the magnetic cell, which is twice as large as the crystal's primitive cell and folds its bands.", "Spin–orbit coupling, which is left out, may change this gap.", "An atomic sphere holds only a third to three quarters of a 4d or 5d ion's spin.", "The remaining notes are on the crystal's structure and ground state.", "Nearly all the compounds of Fr from which the hull is built are copies of like elements' compounds, so a missing competing phase is likelier than usual.", "r²SCAN+rVV10 can choose the wrong magnetic order, or give one to a crystal that really has none."], "values": {"band_gap_eV": 1.58, "gap_type": "direct", "least_direct_gap_eV": 1.58, "band_gap_with_spin_orbit_eV": null, "sizes_of_the_largest_moments_within_atomic_spheres_μB": {"Nb": 0.63}}, "structure": {"cell": {"a": 7.677, "c": 10.427}, "sites": [["Fr", "4d", 0, 0.5, 0.25], ["Nb", "2a", 0, 0, 0], ["Br", "8h", 0.2403, 0.2403, 0], ["Cl", "4e", 0, 0, 0.229]], "relaxed_in": "r²SCAN+rVV10", "starting_structure": "a guess, made by putting other elements into another crystal's structure, with its cell estimated from like compounds, by learned potentials and a fit to DFT's volumes"}, "ground_state": {"method": "r²SCAN+rVV10", "program": "dft", "energy_above_hull_meV_per_atom": 0, "band_gap_eV": 0.47, "band_gap_with_spin_orbit_eV": 0.47, "magnetic_order": "antiferromagnetic"}, "notes_on_the_results": {"notes": ["HSE06 with spin–orbit coupling isn't set up here for magnets. The change that the coupling makes in r²SCAN+rVV10 would leave a gap of 1.58 eV, but what it does to this partly filled shell there needn't hold in HSE06."]}, "run_times": {"this_property": ["HSE06 single point with band energies (18 atoms, 8 k-points, bands at 1 k-point, spin-polarised): 11 s on 32 vCPUs (AMD EPYC)."]}}